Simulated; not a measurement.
{"formula": "Fe4O5", "space_group": "Cmc2_1", "property": "the elastic constants, and the bulk, shear and Young's moduli", "method": {"name": "small strains, starting from the crystal as relaxed in r²SCAN+rVV10", "program": "our DFT code", "run_in": "r²SCAN+rVV10", "as_run": ["Our DFT code strained the relaxed crystal, in r²SCAN+rVV10."], "in_general": "The cell is strained slightly along each independent direction, its atoms are relaxed, and the elastic constants are read from the stresses, in the ground state's own method and magnetic order. The moduli are Hill's means for a dense polycrystal at 0 K. They say how a perfect crystal gives at first, and nothing of when it yields or breaks. Our DFT code, VASP or ABINIT gives the forces and stresses, and our own scripts fit the constants to them. Outside our DFT code they also relax the atoms, and they correct VASP's stress for its cutoff.", "caveats": ["The ground state's runs didn't search the filling of the open d or f shell, so a state of lower energy, perhaps with a gap, may have been missed."]}, "notes": ["Our DFT code strained the relaxed crystal, in r²SCAN+rVV10."], "values": {"bulk_modulus_in_GPa": 212, "shear_modulus_in_GPa": 79, "Young's_modulus_in_GPa": 212}, "structure": {"cell": {"a": 2.823, "b": 9.85, "c": 12.503}, "sites": [["Fe", "4a", 0, 0.0028, 0], ["Fe", "4a", 0, 0.2325, 0.1279], ["Fe", "4a", 0, 0.25, 0.8668], ["Fe", "4a", 0, 0.4894, 0.2516], ["O", "4a", 0, 0.1272, 0.2982], ["O", "4a", 0, 0.1541, 0.7106], ["O", "4a", 0, 0.3452, 0.0007], ["O", "4a", 0, 0.4001, 0.3988], ["O", "4a", 0, 0.4196, 0.6109]], "relaxed_in": "r²SCAN+rVV10", "starting_structure": "a measured one from the Crystallography Open Database"}, "notes_on_the_results": {"notes": ["Elastic constants in GPa (atoms relaxed under strains of about 2%, x along a and y in the plane of a and b): C₁₁ = 345, C₁₂ = 156, C₁₃ = 138, C₂₂ = 358, C₂₃ = 161, C₃₃ = 303, C₄₄ = 77.0, C₅₅ = 53.9, C₆₆ = 91.1.", "A polycrystal, by Hill's mean: bulk modulus 212 GPa, shear modulus 79.3 GPa, Young's modulus 212 GPa, Poisson's ratio 0.33."]}, "run_times": {"this_calculation": ["Our DFT code, r²SCAN+rVV10 relaxation in a fixed cell for the elastic constants, 4 runs (18 atoms, 2,000 k-points, spin-polarised): from 26 min (7 steps) to 79 min (8 steps) on 32 vCPUs, summing to 2.9 h.", "Our DFT code, r²SCAN+rVV10 relaxation in a fixed cell for the elastic constants, 3 runs (18 atoms, 2,000 k-points, spin-polarised): from 36 min (6 steps) to 68 min (11 steps) on 16 vCPUs, summing to 2.6 h.", "Together these used 134 vCPU-hours."]}}